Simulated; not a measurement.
{"formula": "AlSb", "space_group": "F-43m", "property": "a dopant's or impurity's charge states, levels and formation energy", "of": {"defect": "interstitial Cr"}, "series": ["Guests between the atoms in AlSb (F-43m)", "Cr between the atoms in different crystals"], "results": {"r²SCAN+rVV10": {"method": {"name": "r²SCAN+rVV10 supercell at one k-point, searched from several starting structures in PBEsol, corrected for its size, and set against HSE06's band edges, with the energies of the states that are stable or nearly so from a larger supercell of 128 atoms at four k-points", "program": "VASP 6.6.1 for the supercells and the alignment of the band edges, and our DFT code for the host's permittivities, gap in HSE06 and competing phases, with our own scripts for the search, the relaxations and the size correction", "known_error": "As it's run here, against 10 measured levels of interstitials (all in Si or Ge), this method was 0.08 eV off on average, or 7% of the gap (18% at worst), where guessing mid-gap is 27% off. Any that it didn't find in the gap (2) count as at its edge. That passed our mark. The tests of the method as it's run here weren't blind: the calculation, and our rules for which values count, were refined after results on those cases had been seen, though nothing was fitted to them. Formation energies were checked only for 8 interstitial 3d metals in Si, and were 0.43 eV (16%) from measured ones on average, and mostly too low.", "formation_energies": "They are VASP's, all raised by 0.02 eV, which is our DFT code's difference from it on single points at a charge of +1, each with its own elements. That is because VASP's PAW files here are lighter."}, "values": {"host_band_gap_in_HSE06_eV": 1.76, "stable_charges": [2, 1, -1], "further_charges_may_be_stable": true, "transition_levels": [{"charges": "+2/+1", "above_valence_band_eV": 0.03, "below_conduction_band_eV": 1.73}, {"charges": "+1/-1", "above_valence_band_eV": 1.57, "below_conduction_band_eV": 0.19}], "formation_energy_with_fermi_level_at_valence_band_top_eV": {"+3": 1.56, "+2": 0.86, "+1": 0.89, "0": 2.51, "-1": 4.03, "-2": 6.29}, "formation_energy_with_fermi_level_in_mid_gap_eV": 1.77, "growth_for_these_energies": {"favours_the_defect": "most", "chemical_potentials_from_elements_at_0_K_eV": {"Cr": -0.13}, "in_equilibrium_with": ["solid CrSb from the Materials Project", "solid CrAl (structure by analogy)"]}, "unpaired_electrons": {"+2": 4, "+1": 5, "-1": 5}, "capture_of_a_carrier": {"check_of_the_relaxation_energy": {"method": "r²SCAN+rVV10 in VASP, on its own structures, corrected for each cell's size", "in_the_first_supercell_at_one_k_point_eV": 0.4, "in_128_atoms_with_four_k_points_eV": 0.51, "note": "With those four the defect's level is a partly filled band, which can hide a real Jahn–Teller distortion, so that cell's value may itself be too low."}, "charge_before": -1, "captures": "hole", "zero_phonon_line_eV": 1.52, "relaxation_energy_eV": 0.4, "mean_phonon_energy_meV": null, "huang_rhys_factor": null, "classical_barrier_to_nonradiative_capture_eV": null, "emission_peak_if_radiative_eV": 1.12, "emission_width_at_300_K_eV": null}}, "bader_charges": {"method": "Bader's partition of r²SCAN+rVV10's density in our DFT code, on VASP's structures and spins, in units of e. They are usually much smaller than formal charges.", "by_the_cell's_charge": {"+2": {"guest": 0.73, "nearest_neighbours": [{"element": "Al", "count": 4, "mean_charge": 1.75, "in_the_perfect_crystal": 1.84}, {"element": "Sb", "count": 6, "mean_charge": -1.74, "in_the_perfect_crystal": -1.84}]}, "+1": {"guest": 0.63, "nearest_neighbours": [{"element": "Al", "count": 4, "mean_charge": 1.75, "in_the_perfect_crystal": 1.84}, {"element": "Sb", "count": 6, "mean_charge": -1.79, "in_the_perfect_crystal": -1.84}]}, "−1": {"guest": 0.48, "nearest_neighbours": [{"element": "Al", "count": 1, "mean_charge": 0.49, "in_the_perfect_crystal": 1.84}, {"element": "Sb", "count": 4, "mean_charge": -1.7, "in_the_perfect_crystal": -1.84}]}}}, "second_code": {"method": "Our DFT code repeated the stable states in r²SCAN+rVV10 as single points on VASP's structures and spins, with its own PAW files and its own energies of the elements. It then searched each for a lower electronic state, with the spin free and the atoms held. The structures, the band edges, any change in a larger supercell and any hydrogen-like estimate are taken from the first calculation, so those aren't checked.", "levels_above_valence_band": {"(+2/+1)": {"VASP_eV": 0.03, "dft_eV": 0.04, "difference_as_percent_of_the_gap": 0.7}, "(+1/−1)": {"VASP_eV": 1.57, "dft_eV": 1.59, "difference_as_percent_of_the_gap": 0.9}}, "formation_energy_from_the_elements_in_mid_gap": {"VASP_eV": 1.62, "dft_eV": 1.64, "difference_as_percent": 1.2}, "search_by_charge": {"+2": "It found no state more than 0.05 eV lower.", "+1": "It found no state more than 0.05 eV lower.", "−1": "It found no state more than 0.05 eV lower."}}}, "HSE06": {"method": {"name": "HSE06 supercell at one k-point, with the atoms relaxed from where r²SCAN+rVV10 left them after a search in PBEsol, and corrected for its size, with r²SCAN+rVV10's changes of energy in a larger supercell of 128 atoms at four k-points", "program": "Our DFT code, after the semilocal runs in VASP 6.6.1, with our own scripts for the search, the relaxations and the size correction", "known_error": "As it's run here, against 9 measured levels of interstitials (all in Si or Ge), this method was 0.13 eV off on average, or 12% of the gap (28% at worst), where guessing mid-gap is 26% off. Any that it didn't find in the gap (2) count as at its edge. That missed our pass mark, since it lacked over a fifth of the levels. It gave no value for 1 more. The tests of the method as it's run here weren't blind: the calculation, and our rules for which values count, were refined after results on those cases had been seen, though nothing was fitted to them."}, "values": {"host_band_gap_eV": 1.76, "stable_charges": [1, -1], "transition_levels": [{"charges": "+1/-1", "above_valence_band_eV": 1.55, "below_conduction_band_eV": 0.2}]}}, "DD-RSH-CAM": {"method": {"name": "DD-RSH-CAM supercell at one k-point, with the atoms relaxed from where r²SCAN+rVV10 left them after a search in PBEsol, and also from where the other hybrid did, and corrected for its size, with r²SCAN+rVV10's changes of energy in a larger supercell of 128 atoms at four k-points", "program": "Our DFT code, after the semilocal runs in VASP 6.6.1, with our own scripts for the search, the relaxations and the size correction", "known_error": "As it's run here, against 9 measured levels of interstitials (all in Si or Ge), this method was 0.23 eV off on average, or 20% of the gap (54% at worst), and mostly too high, where guessing mid-gap is 26% off. Any that it didn't find in the gap (2) count as at its edge. That missed our pass mark, since it lacked over a fifth of the levels. It gave no value for 1 more. The tests of the method as it's run here weren't blind: the calculation, and our rules for which values count, were refined after results on those cases had been seen, though nothing was fitted to them."}, "values": {"host_band_gap_eV": 1.79, "stable_charges": [1, 0, -1], "transition_levels": [{"charges": "+1/0", "above_valence_band_eV": 1.53, "below_conduction_band_eV": 0.26, "doubt": "One of its states may have a widely spread carrier, so it is less sure"}, {"charges": "0/-1", "above_valence_band_eV": 1.75, "below_conduction_band_eV": 0.04, "doubt": "One of its states may have a widely spread carrier, so it is less sure"}]}}}, "agreement": "The functionals r²SCAN+rVV10, HSE06 and DD-RSH-CAM agree that this defect can turn positive (a donor level) or negative (an acceptor level), but not on its charges: in r²SCAN+rVV10 it is stable at a charge of +2, +1 and −1; in HSE06 at +1 and −1; in DD-RSH-CAM at +1, 0 and −1. A level counts here however deep it is, and needn't dope the crystal. Further charges may be stable in r²SCAN+rVV10. The one level that can be compared is (+1/−1): r²SCAN+rVV10 and HSE06 put it 89% and 88% of the way up their gaps, and differ by 1% of the gap. These results aren't independent: the hybrids start from r²SCAN+rVV10's structures and spins, or from each other's, and try no other charge, and r²SCAN+rVV10 takes HSE06's band edges. At a charge of 0 their spins differ, with a net moment of 4 μB in r²SCAN+rVV10, 4 μB in HSE06 and 6 μB in DD-RSH-CAM.", "formation_energy_from_the_elements_in_mid_gap": {"about": "The guest comes from its element at 0 K, and any atom that it replaces returns to its own, so no compound limits their chemical potentials. The Fermi level is in the middle of HSE06's gap, and each method has its own lowest charge there. The elements have r²SCAN's structures and magnetic orders in each method, but for weak moments and moves worth under 0.05 eV, and any change that r²SCAN found in a larger supercell is added in each. Unless it's noted otherwise, the r²SCAN and rev-vdW-DF2 values are VASP's, shifted by our DFT code's difference from it on single points in r²SCAN. The HSE06 value comes from the same code and supercells as its levels, with no dispersion forces. The rev-vdW-DF2 value comes from single points in VASP on r²SCAN's structures and spins, at each charge within 0.5 eV of the lowest in r²SCAN. HSE06's and rev-vdW-DF2's formation energies haven't been checked against measurements. HSE06's value rests on elemental Cr, and a hybrid is poorly suited to a magnetic metal.", "r²SCAN+rVV10": {"program": "VASP, shifted towards our DFT code", "charge": 1, "energy_eV": 1.64}, "HSE06": {"program": "our DFT code", "charge": 1, "energy_eV": 1.24, "by_charge_with_fermi_level_at_valence_band_top_eV": {"+1": 0.36, "−1": 3.47}}, "rev-vdW-DF2": {"program": "VASP, shifted towards our DFT code", "charge": 1, "energy_eV": 2.18}, "agreement": {"on_the_sign": "they agree", "spread_eV": 0.94, "spread_as_percent_of_the_mean_size": 56}}, "explaining_quantities": {"about": "These are for the first supercell, and the charges that came out stable, except those whose energy is only an estimate. Each functional relaxes from the last one's structure, and stops once it's predicted to gain under 8 meV more (16 in r²SCAN, after its first step), so distances may be a few hundredths of an Å off its own minimum, or still the last one's. One k-point can split bonds that should be equal, by as much as 6% for a soft centre in a narrow gap, and so a splitting of that size doesn't show a real distortion. A guest's move off its site may be false too. Orbitals are Kohn–Sham ones at the supercell's one k-point, which misses the band edges, and count from that functional's own valence-band top with no correction for the cell's charge, so they aren't transition levels. The nearest atoms needn't all be bonded.", "host_band_edges_on_r²SCAN+rVV10's_structure_with_the_mean_potentials_aligned": {"r²SCAN+rVV10": {"valence_band_top_eV": 0.0, "conduction_band_bottom_eV": 1.42}, "HSE06": {"valence_band_top_eV": -0.26, "conduction_band_bottom_eV": 1.49}}, "host_static_permittivity_in_r²SCAN_principal_values": [11.5, 11.5, 11.5], "r²SCAN+rVV10": {"moments_and_shares": "within VASP's atomic spheres", "by_charge": {"+2": {"no_atom_moved_in_this_functional": true, "nearest_atoms_Å": {"Al": [2.79, 2.79, 2.79, 2.79], "Sb": [3.01, 3.02, 3.04, 3.04, 3.14, 3.15]}, "largest_move_of_a_host_atom_Å": 0.14, "the_cell's_moment_μB": 4, "moment_on_the_guest_μB": 3.53, "highest_filled_orbital": {"eV": -0.19, "percent_on_the_guest": 1}, "lowest_empty_orbital": {"eV": 0.07, "percent_on_the_guest": 48}}, "+1": {"no_atom_moved_in_this_functional": true, "nearest_atoms_Å": {"Al": [2.75, 2.76, 2.78, 2.78], "Sb": [3.04, 3.05, 3.06, 3.08, 3.09, 3.13]}, "largest_move_of_a_host_atom_Å": 0.12, "the_cell's_moment_μB": 5, "moment_on_the_guest_μB": 3.71, "highest_filled_orbital": {"eV": 0.15, "percent_on_the_guest": 63}, "lowest_empty_orbital": {"eV": 1.38, "percent_on_the_guest": 20}}, "-1": {"nearest_atoms_Å": {"Al": [2.53], "Sb": [2.64, 2.7, 2.71, 2.76]}, "largest_move_of_a_host_atom_Å": 2.44, "the_cell's_moment_μB": 5, "moment_on_the_guest_μB": 3.49, "highest_filled_orbital": {"eV": 0.71, "percent_on_the_guest": 28}, "lowest_empty_orbital": {"eV": 1.67, "percent_on_the_guest": 12}}}}, "HSE06": {"moments_and_shares": "Hirshfeld's and Voronoi's, in our DFT code", "by_charge": {"+1": {"nearest_atoms_Å": {"Al": [2.75, 2.77, 2.78, 2.78], "Sb": [3.06, 3.07, 3.08, 3.09, 3.1, 3.13]}, "largest_move_of_a_host_atom_Å": 0.12, "the_cell's_moment_μB": 5, "moment_on_the_guest_μB": 4.21, "highest_filled_orbital": {"eV": -0.06, "percent_on_the_guest": 19}, "lowest_empty_orbital": {"eV": 1.78, "percent_on_the_guest": 16}}, "-1": {"nearest_atoms_Å": {"Al": [2.56], "Sb": [2.63, 2.75, 2.76, 2.8]}, "largest_move_of_a_host_atom_Å": 2.37, "the_cell's_moment_μB": 5, "moment_on_the_guest_μB": 4.16, "highest_filled_orbital": {"eV": 0.73, "percent_on_the_guest": 12}, "lowest_empty_orbital": {"eV": 2.03, "percent_on_the_guest": 3}}}}, "DD-RSH-CAM": {"moments_and_shares": "Hirshfeld's and Voronoi's, in our DFT code", "by_charge": {"+1": {"nearest_atoms_Å": {"Al": [2.76, 2.77, 2.78, 2.78], "Sb": [3.06, 3.08, 3.08, 3.1, 3.1, 3.14]}, "largest_move_of_a_host_atom_Å": 0.12, "the_cell's_moment_μB": 5, "moment_on_the_guest_μB": 4.33, "highest_filled_orbital": {"eV": -0.14, "percent_on_the_guest": 4}, "lowest_empty_orbital": {"eV": 1.86, "percent_on_the_guest": 14}}, "0": {"nearest_atoms_Å": {"Al": [2.73, 2.76, 2.78, 2.78], "Sb": [3.08, 3.08, 3.09, 3.09, 3.1, 3.1]}, "largest_move_of_a_host_atom_Å": 0.11, "the_cell's_moment_μB": 6, "moment_on_the_guest_μB": 4.43, "highest_filled_orbital": {"eV": 1.48, "percent_on_the_guest": 14}, "lowest_empty_orbital": {"eV": 2.05, "percent_on_the_guest": 4}}, "-1": {"nearest_atoms_Å": {"Al": [2.58], "Sb": [2.64, 2.77, 2.78, 2.82]}, "largest_move_of_a_host_atom_Å": 2.36, "the_cell's_moment_μB": 5, "moment_on_the_guest_μB": 4.31, "highest_filled_orbital": {"eV": 0.72, "percent_on_the_guest": 12}, "lowest_empty_orbital": {"eV": 2.1, "percent_on_the_guest": 2}}}}}, "structure": {"host": {"relaxed_in": "r²SCAN+rVV10", "relaxed_by": "our DFT code", "cell": {"a": 6.158}, "sites": [["Al", "4a", 0, 0, 0], ["Sb", "4c", 0.25, 0.25, 0.25]], "starting_structure": "a measured one from the Crystallography Open Database"}, "defect_in_r²SCAN+rVV10": {"supercell_vectors_Å": [[9.237, 0.0, -9.237], [0.0, 9.237, -9.237], [9.237, 9.237, 0.0]], "the_16_nearest_atoms_from_the_guest_by_charge_Å": {"+2": [["Al", 1.57, 1.66, 1.59], ["Al", -1.58, 1.66, -1.59], ["Al", 1.58, -1.65, -1.6], ["Al", -1.59, -1.65, 1.6], ["Sb", 3.01, 0.0, -0.02], ["Sb", -3.02, 0.0, 0.01], ["Sb", -0.02, 0.0, 3.04], ["Sb", 0.01, -0.01, -3.04], ["Sb", -0.01, -3.14, 0.0], ["Sb", 0.0, 3.15, 0.0], ["Al", 4.58, -1.53, 1.56], ["Al", -4.59, -1.53, -1.56], ["Al", 4.58, 1.56, -1.57], ["Al", 1.55, -1.53, 4.6], ["Al", -4.59, 1.56, 1.57], ["Al", -1.56, -1.53, -4.6]], "+1": [["Al", 1.6, 1.57, 1.6], ["Al", -1.61, 1.56, -1.61], ["Al", -1.6, -1.64, 1.57], ["Al", 1.57, -1.64, -1.6], ["Sb", -0.01, 3.04, -0.01], ["Sb", 3.05, -0.04, -0.01], ["Sb", 0.0, -0.04, 3.06], ["Sb", -3.08, -0.04, -0.02], ["Sb", -0.01, -0.04, -3.09], ["Sb", -0.01, -3.13, -0.01], ["Al", -1.56, 4.58, 1.53], ["Al", 1.54, 4.58, -1.56], ["Al", 4.6, 1.5, -1.56], ["Al", -1.56, 1.5, 4.6], ["Al", -4.62, 1.51, 1.54], ["Al", 4.6, -1.59, 1.53]], "-1": [["Al", 1.51, -1.33, 1.53], ["Sb", -1.44, 1.69, -1.43], ["Sb", 1.74, -1.46, -1.46], ["Sb", -1.46, -1.46, 1.75], ["Sb", 1.56, 1.64, 1.57], ["Al", -2.95, 0.17, -2.94], ["Al", 0.17, -2.97, -2.95], ["Al", -2.96, -2.97, 0.17], ["Al", 0.1, 3.19, -2.93], ["Al", -2.93, 3.19, 0.11], ["Al", 3.23, 0.11, -2.96], ["Al", -2.96, 0.11, 3.24], ["Al", 3.27, -3.02, 0.07], ["Al", 0.06, -3.03, 3.28], ["Al", 3.18, 3.16, 0.13], ["Al", 3.16, 0.17, 3.18]]}}}, "notes": {"on all the methods": ["Charges from +4 to −4 were calculated, in a supercell of 54 atoms whose images lie 13.1 Å apart. There, at one mean-value k-point, away from Γ, VASP relaxed 111 defect structures with PBEsol, and then, with r²SCAN+rVV10, the best at each charge that the defect held. A relaxation stops, often at its first step in the second functional, once it is predicted to gain under 4 meV more in the first or 8 meV in the second (16 after its first step), and that gain is counted. One that runs out of steps may have up to 50 meV left. The size correction (after Kumagai and Oba) uses a static permittivity of 11.5. Of the structures in PBEsol, 40 began from random places, at charges of +2, +1, 0 and −1, and three of these came to no usable end. Where PBEsol left other forms near the best there, the lowest few were relaxed in r²SCAN+rVV10 too. Last, ten in PBEsol began from the best structure of a nearby charge, which led to a lower state at a charge of +3. That stage, with its finds carried to nearby charges, lowered the first supercell's own state by 0.15 eV at +3, 0.41 eV at −1, 0.68 eV at −2 and 0.37 eV at −3.", "Only its likeliest places and some random ones were calculated, so a lower one may have been missed.", "A guest that takes a host atom's site, and leaves that atom between the others, can count as this defect too, but the search often misses such forms. The values aren't compared with those of the two as separate defects, which may cost less.", "At a charge of −1 it has in effect taken one Al's site in the first supercell, so the atom without a site is the host's.", "Only the nearest neighbours are listed, so longer bonds may be left out.", "Every value leaves out spin–orbit coupling, which in r²SCAN+rVV10 narrows the host's gap by 0.21 eV (14%).", "The host was relaxed with its symmetry kept. On a coarser k-mesh that both codes took, VASP's gap with the supercell's PAW files differs from our DFT code's in HSE06 by +0.052 eV (+3.0%), and in DD-RSH-CAM by +0.204 eV (+11.4%). The conduction-band bottom is set by our DFT code's gap, so depths below it from VASP's cells would change by as much against VASP's own.", "DD-RSH-CAM's share of exact exchange comes from the electronic permittivity in r²SCAN, and wasn't made self-consistent. Fitted to the screening in the random-phase approximation on r²SCAN's bands, its inverse range is 1.14 Å⁻¹.", "The search can still miss a lower structure. In 91 settled defects of a random sample, twelve further random starting structures at each charge that they held lowered the least energy at some Fermi level by over 0.1 eV in 11, in r²SCAN's first supercell. The median of those falls was 0.4 eV (17% of the gap), and the largest 1.9 eV. Counting unstable charges too, 27 of 424 states fell by over 0.1 eV. This record's values include no such further random structures.", "At a charge of +3, −1 and −3, the search's last stage replaced its earlier state, for a gain of under 0.5 eV. That earlier state could still be the lower in a larger supercell or a hybrid.", "To scale any error here, 0.1 eV is 5.7% of this crystal's gap in HSE06. The tests and other runs of ours that the methods' notes cite mostly used earlier builds of the programs."], "on r²SCAN+rVV10": ["Aligned by the mean electrostatic potential, HSE06's valence-band top lies 0.26 eV below r²SCAN+rVV10's, and its conduction-band bottom 0.07 eV above r²SCAN+rVV10's, whose gap is 1.42 eV with the supercell's settings. Unless it is said below, a deep level stays put while those edges move, so its depth changes by that edge's shift.", "With r²SCAN+rVV10, VASP also relaxed the states that are stable or nearly so in a larger supercell, of 128 atoms whose images lie 17.4 Å apart, and corrected them likewise. That changed their energies by −0.04 eV at +2, −0.02 eV at +1, −0.05 eV at 0 and −0.01 eV at −1. In that cell they and the perfect crystal were last relaxed with four k-points in place of one, which by itself changed their energies by up to 0.06 eV. The results include those changes, while the structures and the relaxation that follows a capture are the first cell's. Any other charge takes the change of the nearest one that was repeated. Counting from the valence-band top, the first cell alone gave (+2/+1) at 0.01 eV; (+1/−1) at 1.56 eV.", "The level (+1/−1) takes more than one electron at once, but there the charge 0 lies 0.05 eV higher, so near that a negative U isn't shown.", "At a charge of +2, with four unpaired electrons and 93% of the atoms' spin on one Cr, it has 4 Al at 2.79 Å and 6 Sb at 3.01 to 3.15 Å. At a charge of +1, with five unpaired electrons and 96% of the atoms' spin on one Cr, it has 4 Al at 2.75 to 2.78 Å and 6 Sb at 3.04 to 3.13 Å. At a charge of −1, with five unpaired electrons and 90% of the atoms' spin on one Cr, it has 1 Al at 2.53 Å and 4 Sb at 2.64 to 2.76 Å, and one Al atom has moved 2.4 Å away from it.", "From its element at 0 K, whatever else that would form, it costs 0.13 eV less.", "At a charge of −1 the defect can capture a hole from the valence-band top, which frees 1.52 eV. The atoms then rearrange, by 21.5 amu^½ Å in mass-weighted distance, and give 0.40 eV to phonons, so the emission peaks at 1.12 eV. An atom moves by 1.5 Å or more, even to the nearest copy of the final structure. Any error in HSE06's gap passes into these energies. So this capture's relaxation probably includes a step from one well to another, which one pair of parabolas doesn't describe, and no phonon energy, Huang–Rhys factor, barrier or width is given. This capture is at the level (0/−1), 1.52 eV above the valence-band top and 0.24 eV below the conduction-band bottom. That isn't among the levels above, since the state at a charge of 0 misses being stable by 0.05 eV where it comes nearest. In that state, with four unpaired electrons and 95% of the atoms' spin on one Cr, it has 4 Al at 2.62 to 2.78 Å and 6 Sb at 3.08 to 3.11 Å. This isn't the light of a transition within Cr's own d or f shells, which wasn't calculated. In our tests of an earlier version of this method in GaN, emission peaks were 0.15 to 0.9 eV too low, or 4 to 26% of its gap. The guest has a host atom's site at a charge of −1 but not at 0, so the zero-phonon line and any relaxation energy include that rearrangement, which a capture may not bring about.", "Where Cr has a partly filled d or f shell, its levels are less sure, since r²SCAN misplaces such a shell. At a charge of +3 a state with five unpaired electrons lay lowest in PBEsol, but had some of its charge in a band. So the one that was kept, with three unpaired electrons, may be an excited state, and that charge more stable than it seems. That near the valence-band top, and at so high a charge, (+2/+1) may not lie in the gap at all, given the error of the correction for the cell's size.", "With the Fermi level at the valence-band top, the formation energy is 8.91 eV at a charge of −3 and 12.08 eV at −4. By these runs those charges are never stable, and in a larger cell the defect may not keep them.", "No formation energy is given at a charge of +4, where the spin that lay lowest in PBEsol had some of its charge in a band, so that the one that was kept may be an excited state.", "At a charge of +3 and −2, where it isn't stable, the last carriers may be the band's own, which only so small a cell holds near the defect. The size correction reaches 1.5 eV in the first supercell, so the energy at a charge of +3 is less sure. The level (+2/+1) lies inside r²SCAN's own valence band, and would leave the gap if it moved with that edge to HSE06's.", "The chemical potentials rest on energies at 0 K in r²SCAN+rVV10, by our DFT code, of the elements, the host and any competing phases, each relaxed within its symmetry and searched for lower magnetic states in small cells. Those phases were picked from lists of known and predicted crystals by earlier calculations and learned potentials' estimates, so one may have been missed. Unmeasured cells that seem to be only the host with a little of the guest weren't counted.", "The potentials depend on a compound of which our lists have no measured structure. If it isn't really so stable, the defect would usually cost less."], "on HSE06": ["Our DFT code then relaxed the perfect cell and eleven of the defect's structures in HSE06, on the same lattice but without dispersion forces. The perfect cell's atoms hardly moved. The valence-band top is the perfect cell's highest level, moved by HSE06's step from its k-point to the true top, and the gap of 1.8 eV is HSE06's by our DFT code.", "At each structure's end our DFT code searched for a lower electronic state, with the net spin free. The atoms were held in that search, so it can miss a state that is lower only once they have moved. At a charge of +4 it found a state 0.30 eV lower, with a net moment of 4.0 μB, which isn't counted, since a carrier is in a band or a wide orbital there, which gains too much by exchange with itself in so small a cell. At a charge of 0 it found a state 0.13 eV lower, with a net moment of 6.0 μB, which isn't counted, since a carrier is in a band or a wide orbital there, which gains too much by exchange with itself in so small a cell. At a charge of −4 the state that counts is that search's, with four unpaired electrons, and lies 0.15 eV below the state with two unpaired electrons from which the search began, which is part of its gain on relaxing.", "With r²SCAN+rVV10, VASP also relaxed the states that are stable or nearly so in a larger supercell, of 128 atoms whose images lie 17.4 Å apart, and corrected them likewise. That changed their energies by −0.04 eV at +2, −0.02 eV at +1, −0.05 eV at 0 and −0.01 eV at −1. In that cell they and the perfect crystal were last relaxed with four k-points in place of one, which by itself changed their energies by up to 0.06 eV. HSE06 wasn't run in that cell, and its energies at those charges are given the same changes. Any other charge takes the change of the nearest one that was repeated.", "As the Fermi level rises through the gap, the defect's charge goes from +1 to −1. (+1/−1) lies 1.55 eV above the valence-band top and 0.20 eV below the conduction-band bottom. It takes more than one electron at once (negative U), and there the charge 0 lies 0.13 eV higher.", "Counting from the valence-band top, the study from r²SCAN+rVV10's energies, in the same gap, has (+2/+1) at 0.03 eV; (+1/−1) at 1.57 eV.", "At a charge of +1, with five unpaired electrons and 84% of the atoms' spin on one Cr, it has 4 Al at 2.75 to 2.78 Å and 6 Sb at 3.06 to 3.13 Å. At a charge of −1, with five unpaired electrons and 83% of the atoms' spin on one Cr, it has 1 Al at 2.56 Å and 4 Sb at 2.63 to 2.80 Å, and one Al atom has moved 2.4 Å away from it.", "In HSE06 some of the charge is in a band at a charge of +3 and −3, so those are left out.", "The defect's own relaxation in HSE06 gained 0.01 eV at +4, 0.01 eV at +2, 0.01 eV at +1, 0.01 eV at 0, 0.04 eV at −1, 0.02 eV at −2 and 0.18 eV at −4.", "The following capture's numbers are only for information, and aren't settled, since one of its two states isn't counted as stable. At a charge of −1 the defect can capture a hole from the valence-band top, which frees 1.42 eV. Its luminescence isn't settled, since too much of its relaxation depends on how the final state lies in the supercell, so these numbers are only for information. The atoms then rearrange, by 21.5 amu^½ Å in mass-weighted distance, and give 0.42 eV to phonons, so the emission peaks at 1.00 eV. An atom moves by 1.5 Å or more, even to the nearest copy of the final structure. Any error in HSE06's gap passes into these energies. So this capture's relaxation probably includes a step from one well to another, which one pair of parabolas doesn't describe, and no phonon energy, Huang–Rhys factor, barrier or width is given. The two charges' structures weren't found in matching places and orientations, and copies that are alike in the crystal can differ in energy in this supercell at its one k-point. So the final state was relaxed again from its copy nearest the initial structure, and ended 0.17 eV lower. The relaxation above is to the state as first found, and is unsure by at least that difference, which is 41% of it. This capture is at the level (0/−1), 1.42 eV above the valence-band top and 0.34 eV below the conduction-band bottom. That isn't among the levels above, since the state at a charge of 0 misses being stable by 0.13 eV where it comes nearest. In that state, with four unpaired electrons and 88% of the atoms' spin on one Cr, it has 4 Al at 2.65 to 2.79 Å and 6 Sb at 3.07 to 3.11 Å. The guest has a host atom's site at a charge of −1 but not at 0, so the zero-phonon line and any relaxation energy include that rearrangement, which a capture may not bring about.", "Where Cr has a partly filled d or f shell, its levels are less sure, since its starting structures and spins come from semilocal functionals, and a hybrid too can misplace such a shell."], "on DD-RSH-CAM": ["Our DFT code then relaxed the perfect cell and twelve of the defect's structures in DD-RSH-CAM, on the same lattice but without dispersion forces. The perfect cell's atoms hardly moved. The valence-band top is the perfect cell's highest level, moved by DD-RSH-CAM's step from its k-point to the true top, and the gap of 1.8 eV is DD-RSH-CAM's by our DFT code. DD-RSH-CAM's share of exact exchange falls from 100% at short range to 10% at long range, which is the inverse of the crystal's electronic permittivity, and is half way between at 0.4 Å.", "A carrier is widely spread in the hybrid. Such an electron's level is less sure, and for interstitial 3d metals in Si has come out too shallow.", "At each structure's end our DFT code searched for a lower electronic state, with the net spin free. The atoms were held in that search, so it can miss a state that is lower only once they have moved. At a charge of 0 the state that counts is that search's, with six unpaired electrons, and lies 0.16 eV below the state with four unpaired electrons from which the search began, which is part of its gain on relaxing. At a charge of −4 the state that counts is that search's, with four unpaired electrons, and lies 0.31 eV below the state with two unpaired electrons from which the search began, which is part of its gain on relaxing.", "At a charge of 0 the defect was also relaxed from the structure and spin that it has in HSE06, which gave no clearly lower state that it holds tightly.", "With r²SCAN+rVV10, VASP also relaxed the states that are stable or nearly so in a larger supercell, of 128 atoms whose images lie 17.4 Å apart, and corrected them likewise. That changed their energies by −0.04 eV at +2, −0.02 eV at +1, −0.05 eV at 0 and −0.01 eV at −1. In that cell they and the perfect crystal were last relaxed with four k-points in place of one, which by itself changed their energies by up to 0.06 eV. DD-RSH-CAM wasn't run in that cell, and its energies at those charges are given the same changes. Any other charge takes the change of the nearest one that was repeated.", "As the Fermi level rises through the gap, the defect's charge goes from +1 to 0, then −1. (+1/0) lies 1.53 eV above the valence-band top and 0.26 eV below the conduction-band bottom. (0/−1) lies 1.75 eV above the valence-band top and 0.04 eV below the conduction-band bottom.", "Counting from the valence-band top, the study from r²SCAN+rVV10's energies, in HSE06's gap of 1.8 eV, has (+2/+1) at 0.03 eV; (+1/−1) at 1.57 eV. That puts (+2/+1) 1.72 eV and (+1/−1) 0.19 eV below HSE06's conduction-band bottom.", "At a charge of +1, with five unpaired electrons and 86% of the atoms' spin on one Cr, it has 4 Al at 2.76 to 2.78 Å and 6 Sb at 3.06 to 3.14 Å. At a charge of 0, with six unpaired electrons and 74% of the atoms' spin on one Cr, it has 4 Al at 2.73 to 2.78 Å and 6 Sb at 3.09 Å. At a charge of −1, with five unpaired electrons and 86% of the atoms' spin on one Cr, it has 1 Al at 2.58 Å and 4 Sb at 2.64 to 2.82 Å, and one Al atom has moved 2.4 Å away from it.", "In DD-RSH-CAM some of the charge is in a band at a charge of +4, +3, −2 and −3, so those are left out.", "The defect's own relaxation in DD-RSH-CAM gained 0.03 eV at +2, 0.01 eV at +1, 0.20 eV at 0, 0.07 eV at −1 and 0.40 eV at −4. At a charge of 0 a carrier has a wide orbital, which in so small a cell gains up to 0.16 eV too much by exchange with itself, so it may be bound that much less.", "The following capture's numbers are only for information, and aren't settled, since a carrier has a wide orbital, which so small a cell confines. At a charge of 0 the defect can capture a hole from the valence-band top, which frees 1.53 eV. The atoms then move, by 1.1 amu^½ Å in mass-weighted distance, and give 0.06 eV to phonons, so the emission peaks at 1.46 eV. Of that relaxation, 0.02 eV is the correction for the cell's size, mostly for the ions' polarisation beyond it. The motion and its forces are only those within the cell. They relax too little within the cell for the phonons' energy to be told from noise, but by a classical estimate the band is 0.13 eV wide at half its height at 300 K. As it came, that energy is 35 meV, for a Huang–Rhys factor of 1.8, which is only for information. The two states' parabolas cross 8.6 eV up, which is the classical barrier to capture without light. Any error in DD-RSH-CAM's gap passes into these energies.", "Where Cr has a partly filled d or f shell, its levels are less sure, since its starting structures and spins come from semilocal functionals, and a hybrid too can misplace such a shell.", "The charge 0 is stable by only 0.11 eV, which is within this method's error, so it may not be stable at all. The level (0/−1) lies so near the conduction-band bottom that the charge −1 may not be stable."]}, "run_times": ["HSE06 single point, with a search for lower states, in our DFT code (54 atoms): 16 s on one H200.", "HSE06 relaxation, with a search for lower states, in our DFT code (54 atoms): 9 s on one H200.", "HSE06 band edges of the host in our DFT code (2 atoms): 7 s on 16 vCPUs (AMD EPYC).", "HSE06 relaxation, with a search for lower states, in our DFT code, 12 runs (55 atoms): 455 to 2,810 s each on 8 vCPUs (AMD EPYC, Intel Xeon).", "DD-RSH-CAM single point, with a search for lower states, in our DFT code (54 atoms): 20 s on one H200.", "DD-RSH-CAM relaxation, with a search for lower states, in our DFT code (54 atoms): 15 s on one H200.", "DD-RSH-CAM band edges of the host in our DFT code (2 atoms): 8 s on 16 vCPUs (AMD EPYC).", "DD-RSH-CAM relaxation, with a search for lower states, in our DFT code, 12 runs (55 atoms): 584 to 2,570 s each on 8 vCPUs (AMD EPYC, Intel Xeon).", "HSE06 single point, with a search for lower states, in our DFT code (55 atoms): 521 s on 8 vCPUs (Intel Xeon).", "DD-RSH-CAM single point, with a search for lower states, in our DFT code (55 atoms): 379 s on 8 vCPUs (AMD EPYC).", "HSE06 single point of a reference in our DFT code (2 atoms): 29 s on 8 vCPUs (AMD EPYC).", "r²SCAN+rVV10 single point, with a search for lower states, in our DFT code, 4 runs (54 to 55 atoms): 85 to 180 s each on 8 vCPUs (AMD EPYC, Intel Xeon).", "r²SCAN+rVV10 single point of a reference in our DFT code (2 atoms): 6 s on 8 vCPUs (AMD EPYC)."]}